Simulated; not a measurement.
{"formula": "Y5MgZn6", "space_group": "Immm", "property": "electric field gradients and quadrupole couplings", "method": {"name": "r²SCAN", "program": "dft", "known_error": "In our tests on 74 crystals, 83 quadrupole couplings of various elements lay typically 10% from the measured ones, and within 25% four times in five, though small ones can be far off."}, "notes": ["The gradients are for atoms at rest. Vzz is the tensor's principal value of largest size. A coupling is the size of eQVzz/h, for the isotope's tabulated quadrupole moment Q (Stone, IAEA, INDC(NDS)-0833, 2021). A site's number counts its element's sites in the structure's order."], "caution": "Some of these results are doubtful; see the notes after them.", "structure": {"cell": {"a": 4.916, "b": 7.09, "c": 15.003}, "sites": [["Y", "2a", 0, 0, 0], ["Y", "4i", 0, 0, 0.3373], ["Y", "4j", 0.5, 0, 0.1701], ["Mg", "2d", 0.5, 0, 0.5], ["Zn", "4h", 0, 0.2392, 0.5], ["Zn", "8l", 0, 0.2592, 0.1603]], "relaxed_in": "r²SCAN", "starting_structure": "a guess, made by putting other elements into a known structure and scaling its cell"}, "values": {"sites": {"Y1": {"Vzz_1e21_V_per_m2": -3.06, "asymmetry": 0.13}, "Y2": {"Vzz_1e21_V_per_m2": 2.01, "asymmetry": 0.27}, "Y3": {"Vzz_1e21_V_per_m2": 2.02, "asymmetry": 0.19}, "Mg": {"Vzz_1e21_V_per_m2": -0.4, "asymmetry": 0.49, "isotope": "25Mg", "quadrupole_coupling_size_MHz": 1.91, "highest_NQR_line_MHz": 0.548}, "Zn1": {"Vzz_1e21_V_per_m2": 1.15, "asymmetry": 0.62, "Vzz_axis": "along a", "isotope": "67Zn", "quadrupole_coupling_size_MHz": 3.4, "highest_NQR_line_MHz": 0.959}, "Zn2": {"Vzz_1e21_V_per_m2": -1.14, "asymmetry": 0.98, "isotope": "67Zn", "quadrupole_coupling_size_MHz": 3.36, "highest_NQR_line_MHz": 0.892}}}, "ground_state": {"method": "r²SCAN", "program": "dft", "energy_above_hull_meV_per_atom": 33, "magnetic_order": "none"}, "notes_on_the_results": {"notes": ["At Zn2, a coarser mesh of k-points changes the gradient by 8%.", "At Y1, Y2, Y3 and Mg, a coarser mesh of k-points may change the gradient by up to a quarter, or by 0.04 × 10²¹ V/m² where it is small.", "Where the asymmetry is near 1, Vzz's sign and axis say little."]}, "run_times": {"this_property": ["r²SCAN single point with electric field gradients (12 atoms, 960 k-points): 18 s on 16 vCPUs (AMD EPYC).", "r²SCAN single point with electric field gradients (12 atoms, 320 k-points): 25 s on 4 vCPUs (AMD EPYC).", "Together these used 6.5 vCPU-minutes."]}}